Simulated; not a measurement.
{"series": "Ions by the loss of X from B(OtBu)X2, in the gas", "what_changes": "the ligand X", "about": "These values are gathered from the members' own records, and the series may have further members that aren't given here. A pair of members is compared in the methods that have both. The methods disagree on it if two put it in opposite orders, each by more than any stated margin, and it's otherwise too close to tell if one is within that margin. Signs are counted likewise. A percentage is null where the mean size is within the margin. Agreement between methods doesn't show that they're right.", "quantities": [{"quantity": "the threshold at 0 K of dissociative attachment, with the electron on what is lost, in eV", "methods_and_checks": ["A threshold is the least energy that an electron has to bring for the parts at rest, with no barrier or resonance calculated, and a negative one means that the step gives out energy. Single points in PySCF, in a triple-zeta basis with diffuse functions (quadruple zeta for CCSD(T)), on ωB97X-D3(BJ) structures, with a shared spin–orbit shift and, unless the value is vertical, zero-point energy. A member may never have been made. Each ion has the lowest form that any start reached. Other isomers weren't searched for, and may lie lower. Thresholds of attachment aren't checked against measurements."], "members": [{"member": "e⁻ + BH2(OtBu) → BH(OtBu) + H⁻ (X = H)", "ωB97M-V": 3.67, "PBE0-D3(BJ)": 3.61, "r²SCAN-D4": 3.48, "B2GP-PLYP-D3(BJ)": 3.8, "CCSD(T)": 3.67}, {"member": "e⁻ + BMe2(OtBu) → BMe(OtBu) + CH3⁻ (X = Me)", "ωB97M-V": 4.27, "PBE0-D3(BJ)": 4.17, "r²SCAN-D4": 4.01, "B2GP-PLYP-D3(BJ)": 4.19, "CCSD(T)": 4.17}, {"member": "e⁻ + BCl2(OtBu) → BCl(OtBu) + Cl⁻ (X = Cl)", "ωB97M-V": 1.57, "PBE0-D3(BJ)": 1.46, "r²SCAN-D4": 1.35, "B2GP-PLYP-D3(BJ)": 1.49, "CCSD(T)": 1.52}], "agreement": {"margin": 0.05, "all methods": {"on_each_member's_sign": {"agree": 3, "disagree": 0}, "on_each_pair's_order": {"agree": 3, "disagree": 0}}, "PBE0-D3(BJ) against ωB97M-V": {"on_each_member's_sign": {"agree": 3, "disagree": 0}, "on_each_pair's_order": {"agree": 3, "disagree": 0}, "mean_difference": -0.09, "mean_absolute_difference_as_percent_of_the_mean_size": 2.8, "mean_absolute_difference_in_changes_between_members_as_percent_of_their_mean_size": 1.9}, "r²SCAN-D4 against ωB97M-V": {"on_each_member's_sign": {"agree": 3, "disagree": 0}, "on_each_pair's_order": {"agree": 3, "disagree": 0}, "mean_difference": -0.223, "mean_absolute_difference_as_percent_of_the_mean_size": 7.0, "mean_absolute_difference_in_changes_between_members_as_percent_of_their_mean_size": 2.6}, "B2GP-PLYP-D3(BJ) against ωB97M-V": {"on_each_member's_sign": {"agree": 3, "disagree": 0}, "on_each_pair's_order": {"agree": 3, "disagree": 0}, "mean_difference": -0.01, "mean_absolute_difference_as_percent_of_the_mean_size": 3.0, "mean_absolute_difference_in_changes_between_members_as_percent_of_their_mean_size": 7.8}, "CCSD(T) against ωB97M-V": {"on_each_member's_sign": {"agree": 3, "disagree": 0}, "on_each_pair's_order": {"agree": 3, "disagree": 0}, "mean_difference": -0.05, "mean_absolute_difference_as_percent_of_the_mean_size": 1.6, "mean_absolute_difference_in_changes_between_members_as_percent_of_their_mean_size": 3.7}}}, {"quantity": "the threshold at 0 K of dissociative ionisation, in eV", "methods_and_checks": ["A threshold is the least energy that an electron has to bring for the parts at rest, with no barrier or resonance calculated, and a negative one means that the step gives out energy. Single points in PySCF, in a triple-zeta basis with diffuse functions (quadruple zeta for CCSD(T)), on ωB97X-D3(BJ) structures, with a shared spin–orbit shift and, unless the value is vertical, zero-point energy. A member may never have been made. Each ion has the lowest form that any start reached. Other isomers weren't searched for, and may lie lower. The check that follows covers only the members that are marked as within it. On 16 measured thresholds of dissociative ionisation (of halomethanes, three hydrides and three carbonyls), ωB97M-V is off by a mean of 0.25 eV (2.1%), which passes the limit of 3% that was set beforehand, as do its trends."], "members": [{"member": "e⁻ + BH2(OtBu) → BH(OtBu)⁺ + H + 2 e⁻ (X = H)", "ωB97M-V": 10.06, "PBE0-D3(BJ)": 10.09, "r²SCAN-D4": 10.08, "B2GP-PLYP-D3(BJ)": 9.99, "CCSD(T)": 10.17}, {"member": "e⁻ + BMe2(OtBu) → BMe(OtBu)⁺ + CH3 + 2 e⁻ (X = Me)", "ωB97M-V": 9.43, "PBE0-D3(BJ)": 9.45, "r²SCAN-D4": 9.27, "B2GP-PLYP-D3(BJ)": 9.32, "CCSD(T)": 9.52}, {"member": "e⁻ + BCl2(OtBu) → BCl(OtBu)⁺ + Cl + 2 e⁻ (X = Cl)", "ωB97M-V": 11.09, "PBE0-D3(BJ)": 11.15, "r²SCAN-D4": 11.12, "B2GP-PLYP-D3(BJ)": 10.99, "CCSD(T)": 11.14}], "agreement": {"margin": 0.05, "all methods": {"on_each_member's_sign": {"agree": 3, "disagree": 0}, "on_each_pair's_order": {"agree": 3, "disagree": 0}}, "PBE0-D3(BJ) against ωB97M-V": {"on_each_member's_sign": {"agree": 3, "disagree": 0}, "on_each_pair's_order": {"agree": 3, "disagree": 0}, "mean_difference": 0.0367, "mean_absolute_difference_as_percent_of_the_mean_size": 0.4, "mean_absolute_difference_in_changes_between_members_as_percent_of_their_mean_size": 2.4}, "r²SCAN-D4 against ωB97M-V": {"on_each_member's_sign": {"agree": 3, "disagree": 0}, "on_each_pair's_order": {"agree": 3, "disagree": 0}, "mean_difference": -0.0367, "mean_absolute_difference_as_percent_of_the_mean_size": 0.7, "mean_absolute_difference_in_changes_between_members_as_percent_of_their_mean_size": 11.4}, "B2GP-PLYP-D3(BJ) against ωB97M-V": {"on_each_member's_sign": {"agree": 3, "disagree": 0}, "on_each_pair's_order": {"agree": 3, "disagree": 0}, "mean_difference": -0.0933, "mean_absolute_difference_as_percent_of_the_mean_size": 0.9, "mean_absolute_difference_in_changes_between_members_as_percent_of_their_mean_size": 2.4}, "CCSD(T) against ωB97M-V": {"on_each_member's_sign": {"agree": 3, "disagree": 0}, "on_each_pair's_order": {"agree": 3, "disagree": 0}, "mean_difference": 0.0833, "mean_absolute_difference_as_percent_of_the_mean_size": 0.8, "mean_absolute_difference_in_changes_between_members_as_percent_of_their_mean_size": 3.6}}}, {"quantity": "the threshold at 0 K of dissociative attachment, with the electron on what remains, in eV", "methods_and_checks": ["A threshold is the least energy that an electron has to bring for the parts at rest, with no barrier or resonance calculated, and a negative one means that the step gives out energy. Single points in PySCF, in a triple-zeta basis with diffuse functions (quadruple zeta for CCSD(T)), on ωB97X-D3(BJ) structures, with a shared spin–orbit shift and, unless the value is vertical, zero-point energy. A member may never have been made. Each ion has the lowest form that any start reached. Other isomers weren't searched for, and may lie lower. Thresholds of attachment aren't checked against measurements."], "members": [{"member": "e⁻ + BH2(OtBu) → BH(OtBu)⁻ + H (X = H)", "ωB97M-V": 4.35, "PBE0-D3(BJ)": 4.29, "r²SCAN-D4": 4.29}, {"member": "e⁻ + BMe2(OtBu) → BMe(OtBu)⁻ + CH3 (X = Me)", "ωB97M-V": 4.17, "PBE0-D3(BJ)": 4.15}, {"member": "e⁻ + BCl2(OtBu) → BCl(OtBu)⁻ (as loosely held pieces) + Cl (X = Cl)", "note": "BCl(OtBu)⁻ has 1 stretched or broken B–Cl bond (6.44 Å). Without the long bond, its pieces are C4H9BO (Hirshfeld charge -0.24) and Cl (Hirshfeld charge -0.76). So this value isn't comparable with an intact ion's.", "ωB97M-V": 3.75, "PBE0-D3(BJ)": 4.0, "r²SCAN-D4": 3.99, "B2GP-PLYP-D3(BJ)": 3.8, "CCSD(T)": 3.7}]}]}